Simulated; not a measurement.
{"formula": "BaSr2CuF8", "space_group": "P-1", "property": "magnetic ordering temperature, exchange couplings and magnons", "method": {"name": "r²SCAN+U (U = 3 eV on Cu) fit to collinear orders' energies, with a classical Monte Carlo", "program": "The DFT code and UppASD 6.0.2", "known_error": "Our tests had too few crystals with such spins to give its error."}, "notes": ["These values belong to the calculated collinear order, which may well not be the real one, and another order would have others.", "The couplings are from the energies of collinear orders, with the relaxed crystal held. 14 runs were made, in cells of up to 24 atoms. The k-meshes have 24 to 36 points.", "The Curie–Weiss temperature is much rougher than an ordering temperature, and can have the wrong sign where couplings compete.", "With the same couplings, quantum spins S would have mean-field and Curie–Weiss temperatures (S + 1)/S times as large as these classical ones.", "With a U the couplings and magnons may still be too strong. Classical spins order too low, which can hide that in the temperature.", "The remaining notes are on the crystal's structure and ground state.", "In our tests on five chlorides and bromides, the gap in r²SCAN with a U was up to 1.5 eV too narrow. We have tested no fluoride, whose gap may be several eV too narrow.", "r²SCAN+U can choose the wrong magnetic order, or give one to a crystal that really has none."], "caution": "Some of these results are doubtful; see the notes after them.", "values": {"curie_temperature_K": null}, "structure": {"cell": {"a": 4.214, "b": 5.772, "c": 8.129, "alpha": 83.69, "beta": 87.86, "gamma": 84.04}, "sites": [["Ba", "1a", 0, 0, 0], ["Sr", "2i", 0.4884, 0.4734, 0.2637], ["Cu", "1b", 0, 0, 0.5], ["F", "2i", 0.039, 0.3264, 0.7544], ["F", "2i", 0.0538, 0.1779, 0.2928], ["F", "2i", 0.3749, 0.7803, 0.4735], ["F", "2i", 0.4811, 0.2674, 0.0141]], "relaxed_in": "r²SCAN+U (U = 3 eV on Cu)", "starting_structure": "a calculated one from the Alexandria database"}, "ground_state": {"method": "r²SCAN+U", "program": "dft", "energy_above_hull_meV_per_atom": 76, "magnetic_order": "ferromagnetic", "kind_of_order_is_decided_in_this_method": false}, "notes_on_the_results": {"notes": ["Without a U, this fit gave KCuF₃ five times its measured temperature, so with spins on Cu none of the figures below is given as a value.", "They are fitted to E = −Σ J e·e over pairs of unit vectors, so a positive J favours parallel spins. There are 4 couplings, out to 8.1 Å, which take in those of longer bonds. The fit has no separate term for one bond within that reach, at 7.49 Å, so its coupling is either missing or taken in by others. The fit misses the energies by 0.00 meV per spin, where those energies span 0.13 meV per spin. The spins are Cu 1.0 μB, by the orders' net moments.", "The chief couplings in meV, each with the first atom's number of such neighbours: Cu–Cu +0.05 (2 at 4.21 Å), 0.00 (2 at 5.77 Å), 0.00 (2 at 6.78 Å), 0.00 (2 at 8.13 Å).", "All of one atom's couplings add up to: Cu +0.09 meV.", "Cooled in UppASD, the model ends in another collinear order, 0.02 meV per spin below this order. That gain is 35.6% of the cooled state's energy. In that state the Cu–Cu pairs at 6.78 Å that are parallel in this order have a mean cosine of −1.00, and the Cu–Cu pairs at 8.13 Å that are parallel in this order have a mean cosine of −1.00.", "In a classical Monte Carlo (UppASD) the cooled state orders at 0.26 K, against 0.51 K in mean field. That state isn't the collinear order that was calculated. The Curie–Weiss temperature is +0.33 K for these classical spins.", "The remaining notes are on the crystal's structure and ground state.", "The magnetic order is undecided, since the lowest states are too close to rank with confidence."]}, "run_times": {"this_property": ["r²SCAN+U single point, 14 runs (24 atoms, spin-polarised): from 10 s (24 k-points) to 17 s (36 k-points) on 16 vCPUs (AMD EPYC), summing to 3.0 min.", "UppASD, classical Heisenberg Monte Carlo temperature scan with the model's ground state (1 spin and 4 couplings per cell, supercells of some thousands of spins): 23 s on 16 vCPUs (AMD EPYC).", "Together these used 54 vCPU-minutes."]}}